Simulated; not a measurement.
{"formula": "MnCo4Ga3", "space_group": "Pmmm", "property": "magnetic moments under pressure", "method": {"name": "r²SCAN, from cells of slightly less and more volume with the shape and atoms relaxed, at 0 K", "program": "dft", "known_error": "In our tests of r²SCAN on three strongly magnetic metals, the net moment's fall with pressure was within 12% of the measured one in two of them, but three times too small in YFe₂, and in 29 crystals whose d ln m/d ln V was 1 or more, another meta-GGA found no magnetic order in half, and typically differed by a factor of two in the rest."}, "notes": ["The remaining notes are on the crystal's structure and ground state.", "r²SCAN puts the magnetic metals Cr, Fe and Co too low in energy beside many of their compounds, so one that has been made can seem unstable, most of all where that element is among its competing phases.", "r²SCAN can give a metal moments that are too large, or that the real one lacks, and can choose the wrong order."], "values": {"log_moment_slope_with_log_volume": 1.46, "hydrostatic_bulk_modulus_GPa": 168}, "structure": {"cell": {"a": 2.946, "b": 3.997, "c": 7.98}, "sites": [["Mn", "1a", 0, 0, 0], ["Co", "1f", 0.5, 0.5, 0], ["Co", "1h", 0.5, 0.5, 0.5], ["Co", "2s", 0.5, 0, 0.255], ["Ga", "1c", 0, 0, 0.5], ["Ga", "2r", 0, 0.5, 0.2424]], "relaxed_in": "r²SCAN", "starting_structure": "a calculated one from the Alexandria database"}, "ground_state": {"method": "r²SCAN", "program": "dft", "energy_above_hull_meV_per_atom": 8, "magnetic_order": "ferrimagnetic"}, "notes_on_the_results": {"notes": ["With 2% less and more volume (steps of 0.02 in ln V), and the shape and atoms relaxed, in the same magnetic order, the pressure changes by +3.56 and −3.17 GPa, which is a bulk modulus of 168 GPa. Each 1% of volume changes a by 0.42%, b by 0.30% and c by 0.28%.", "The integral of the spin density's size, which is 1.02 μB per atom, changes by −2.84% when squeezed and by +3.01% when stretched, so d ln m/d ln V is 1.46. The net moment changes by −0.046 and +0.039 μB per formula unit.", "The remaining notes are on the crystal's structure and ground state.", "The crystal lies 8 meV per atom above another structure of this formula, one built by analogy with a form of NbCo₄Ga₃, in space group R-3m."]}, "run_times": {"this_property": ["r²SCAN relaxation in a fixed cell, 6 runs (8 atoms, 936 k-points, spin-polarised): from 21 s (2 steps) to 33 s (3 steps) on 16 vCPUs (AMD EPYC), summing to 2.7 min."]}}